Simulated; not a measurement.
{"formula": "Hf2ZnGe4", "space_group": "Cmcm", "property": "relaxed structure and formation energy", "method": {"name": "r²SCAN", "program": "dft", "known_error": "On alloys and other crystals with few anions or none in our tests, it missed measured formation enthalpies by 0.05 eV per atom and volumes by 1.5% on average. Its competing phases and elements may have used any of our builds. Put on one zero, their energies agreed within 0.13 meV per atom in nine of ten, but about one magnetic run in fifty ended in another state."}, "notes": ["A learned potential took the relaxation's first steps, and DFT finished it. No distortion of lower symmetry was looked for, except any that an order of spins or orbitals brings, so the crystal may be unstable against one.", "The values with spin–orbit coupling rest on a further run, with no atom moved. All the others leave it out.", "The hull is built from a list of measured and predicted phases of these elements, in the same method. Most of those were relaxed by a learned potential and then loosely by DFT, which in a few left the potential's cell as it was.", "In our tests the cohesive energies of 22 transition metals missed by 0.4 eV per atom on average, and a compound carries its elements' errors in proportion.", "The states at the Fermi level are averaged over about 0.1 eV.", "A label such as Hf1 counts that element's sites, in the structure's order.", "The formation energy is relative to hcp Hf, hcp Zn and diamond Ge.", "Our list of phases has no other structure of this formula, so none was compared."], "structure": {"cell": {"a": 3.791, "b": 33.851, "c": 3.767}, "sites": [["Hf", "4c", 0, 0.0471, 0.25], ["Hf", "4c", 0, 0.3258, 0.25], ["Zn", "4c", 0, 0.7499, 0.25], ["Ge", "4c", 0, 0.1964, 0.25], ["Ge", "4c", 0, 0.4737, 0.25], ["Ge", "4c", 0, 0.6107, 0.25], ["Ge", "4c", 0, 0.8891, 0.25]], "relaxed_in": "r²SCAN", "before_relaxation": {"source": "a guess, made by putting other elements into another crystal's structure, and relaxing or resizing it with learned potentials", "space_group": "Cmcm", "cell": {"a": 3.785, "b": 33.806, "c": 3.768}, "sites": [["Hf", "4c", 0, 0.0467, 0.25], ["Hf", "4c", 0, 0.3264, 0.25], ["Zn", "4c", 0, 0.75, 0.25], ["Ge", "4c", 0, 0.1956, 0.25], ["Ge", "4c", 0, 0.4741, 0.25], ["Ge", "4c", 0, 0.6102, 0.25], ["Ge", "4c", 0, 0.8898, 0.25]]}}, "values": {"formation_energy_eV_per_atom": -0.407, "energy_above_hull_meV_per_atom": 4, "cohesive_energy_eV_per_atom": 4.65, "band_gap_eV": 0.0, "states_at_fermi_level_per_eV_per_atom": 0.2, "unenhanced_sommerfeld_coefficient_mJ_per_K2_per_mol_of_atoms": 0.48, "density_g_per_cm3": 9.79, "volume_Å3_per_atom": 17.27, "magnetic_order": "none", "formation_energy_with_spin_orbit_eV_per_atom": -0.405, "band_gap_with_spin_orbit_eV": 0.0, "states_at_fermi_level_with_spin_orbit_per_eV_per_atom": 0.2, "dimensions_of_bonding": 3, "is_polar": false, "nearest_neighbours_Å": {"Ge–Ge": 2.59, "Zn–Ge": 2.62, "Hf–Ge": 2.76}, "neighbours": {"Hf1": "10 Ge (4 at 2.76, 4 at 2.87 and 2 at 3.12 Å) and 6 Hf (2 at 3.70, 2 at 3.77 and 2 at 3.79 Å)", "Hf2": "8 Ge (4 at 2.78 and 4 at 2.86 Å) and 4 Zn (2 at 3.18 and 2 at 3.19 Å) [distorted cuboctahedron]", "Zn": "4 Ge at 2.62 Å, 4 Zn at 2.67 Å and 4 Hf (2 at 3.18 and 2 at 3.19 Å) [cuboctahedron]", "Ge1": "4 Zn at 2.62 Å and 4 Hf at 2.78 Å", "Ge2": "2 Ge at 2.59 Å and 6 Hf (4 at 2.76 and 2 at 3.12 Å)", "Ge3 and Ge4": "4 Ge at 2.67 Å and 4 Hf at 2.86 to 2.87 Å"}, "lowest_mixture_of_other_formulas": [{"formula": "HfGe2", "space_group": "Cmcm", "share_of_atoms": 0.857, "formation_energy_eV_per_atom": -0.479, "structure_is_from": "the Materials Project"}, {"formula": "Zn", "share_of_atoms": 0.143}], "energy_above_that_mixture_meV_per_atom": 4}, "notes_on_the_results": {"notes": ["The relaxed crystal is itself among the listed phases, one built by analogy with a form of Hf₂CuGe₄.", "No lower state came from starting with parallel spins.", "It has no gap, as the valence and conduction bands overlap, by at least 0.57 eV.", "With spin–orbit coupling it has no gap, as the valence and conduction bands overlap by at least 0.48 eV. Without it there is none, as they overlap by at least 0.57 eV. The two overlaps come from different k-points, so a change in them needn't all be the coupling's."]}, "run_times": {"relaxation_and_ground_state": ["The learned potential PET-MAD, first guess at the structure, which DFT may not use (14 atoms): 17 s on 4 vCPUs (AMD EPYC).", "r²SCAN single point, 2 runs (14 atoms): 17 s (160 k-points, light settings) and 19 s (42 k-points, spin-polarised) on 4 vCPUs (AMD EPYC).", "r²SCAN single point, 3 runs (14 atoms): from 11 s (160 k-points, spin-polarised, light settings) to 14 s (360 k-points) on 16 vCPUs (AMD EPYC), summing to 39 s.", "r²SCAN relaxation (14 atoms, 180 k-points, 5 steps): 15 s on 16 vCPUs (AMD EPYC).", "r²SCAN single point with band energies, 4 runs (14 atoms, 216 k-points): from 14 s (bands at 61 k-points) to 56 s (bands at 549 k-points) on 16 vCPUs (AMD EPYC), summing to 1.8 min.", "r²SCAN single point with density of states (14 atoms, 104 k-points, 832-point k-mesh for the density of states): 21 s on 16 vCPUs (AMD EPYC).", "r²SCAN+SOC single point with density of states (14 atoms, 104 k-points, 832-point k-mesh for the density of states): 5.7 min on 16 vCPUs (AMD EPYC).", "r²SCAN+SOC single point with band energies (14 atoms, 104 k-points, bands at 13 k-points): 25 s on 16 vCPUs (AMD EPYC).", "Together these used 2.5 vCPU-hours."]}}